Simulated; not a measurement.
{"formula": "Ca2Ge", "space_group": "Pnma", "property": "the gap and the moments in a hybrid functional", "method": {"name": "a hybrid functional, starting from the crystal as relaxed in r²SCAN", "program": "dft", "settings": {"hybrid": "r2SCAN0"}, "run_in": "r²SCAN0", "as_run": ["The DFT code calculated the crystal as relaxed in r²SCAN, with no atom moved, in r²SCAN0, which has 25% exact exchange at every range, with the rest of exchange and correlation from r²SCAN."], "in_general": "Bands and any moments are made self-consistent in the hybrid from the ground state's magnetic order, with atoms held and without spin–orbit coupling. The less a crystal screens, the more exact exchange it needs. In our tests against 125 nonmagnetic solids' measured gaps, HSE06 was mostly nearer where PBE0 gave under 5 eV, which averaged 0.5 too wide. PBE0 was nearer above. Beyond 6.5 eV both fell short. The DFT code gives the levels and the moments, and our own scripts find the band edges among them.", "caveats": ["This is the usual orthorhombic Ca₂Ge. A hexagonal structure has also been reported, whose bonds are implausible."]}, "notes": ["The DFT code calculated the crystal as relaxed in r²SCAN, with no atom moved, in r²SCAN0, which has 25% exact exchange at every range, with the rest of exchange and correlation from r²SCAN."], "values": {"band_gap_by_r²SCAN0_in_eV": 1.51}, "structure": {"cell": {"a": 7.654, "b": 4.832, "c": 9.015}, "sites": [["Ca", "4c", 0.0188, 0.25, 0.1768], ["Ca", "4c", 0.1531, 0.25, 0.5757], ["Ge", "4c", 0.2536, 0.25, 0.8966]], "relaxed_in": "r²SCAN", "starting_structure": "a calculated one from the Materials Project"}, "notes_on_the_results": {"notes": ["Band gap (r²SCAN0): 1.51 eV, direct, at Γ. r²SCAN's own gap is 0.60 eV, and direct."]}, "run_times": {"this_calculation": ["r²SCAN0 single point (12 atoms, 54 k-points): 39 s on 16 vCPUs (Intel Xeon).", "r²SCAN0 single point with band energies (12 atoms, 54 k-points, bands at 6 k-points): 53 s on 16 vCPUs (AMD EPYC).", "Together these used 25 vCPU-minutes."]}}